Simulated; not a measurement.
{"formula": "InAlCrF6", "space_group": "C2", "property": "surface energy and band edges", "of": {"face": "(1 1 1)", "terminations": ["F, with F at 0.34 Å and Cr at 0.75 Å beneath it as cut", "2 F, with Al at 0.50 Å beneath it as cut"]}, "method": {"name": "r²SCAN+U (U = 1 eV on Cr) on a slab", "program": "dft"}, "notes": ["The cut breaks 5.0 In–F (2.83 Å), 2.5 Al–F (1.78 Å) and 2.5 Cr–F (2.01 Å) bonds per nm², for the two new faces together.", "The slab's two sides differ, so its energy and stress are their means, and any pair of numbers is in the order of the terminations.", "With a U, the d or f electrons at a face may have several states, and no other was sought.", "The slab is bare and stoichiometric. A learned potential (PET-OMat) chose its cut.", "The remaining notes are on the crystal's structure and ground state.", "In our tests on five chlorides and bromides, the gap in r²SCAN with a U was up to 1.5 eV too narrow. We have tested no fluoride, whose gap may be several eV too narrow.", "r²SCAN+U can choose the wrong magnetic order, or give one to a crystal that really has none."], "caution": "Some of these results are doubtful; see the notes after them.", "structure": {"cell": {"a": 5.537, "b": 8.86, "c": 5.88, "beta": 91.19}, "sites": [["In", "2a", 0, 0, 0], ["Al", "2b", 0, 0.3226, 0.5], ["Cr", "2b", 0, 0.6607, 0.5], ["F", "4c", 0.1165, 0.4801, 0.6758], ["F", "4c", 0.1304, 0.189, 0.6928], ["F", "4c", 0.2144, 0.816, 0.6516]], "relaxed_in": "r²SCAN+U (U = 1 eV on Cr)", "starting_structure": "a calculated one from the Alexandria database", "slab": {"atoms": 45, "thickness_A": 18.2, "surface_cell": {"a": 5.22, "b": 7.91, "gamma": 73.7}}}, "values": {"mean_surface_energy_J_per_m2": null, "ionisation_energy_eV": null, "electron_affinity_eV": null}, "ground_state": {"method": "r²SCAN+U", "program": "dft", "energy_above_hull_meV_per_atom": 105, "magnetic_order": "ferromagnetic", "kind_of_order_is_decided_in_this_method": false}, "notes_on_the_results": {"notes": ["As cut, the slab has an electric field inside, from a polar cut or from charge that passes between its sides, and it wasn't relaxed. Another termination of this face needn't have one. Such a field tilts a slab's levels, and makes its energy depend on its thickness. So its figures are unreliable, and none is given as a value.", "The remaining notes are on the crystal's structure and ground state.", "The magnetic order is undecided, since the lowest states are too close to rank with confidence.", "The gap depends on the order: in r²SCAN+U and on the same k-points, another state, with opposed spins and no net moment, has a gap that is 0.07 eV wider."], "on_the_method": {"known_error": "None applies, since it gives no value."}}, "run_times": {"this_property": ["The learned potential PET-OMat, first guess at the structure, which DFT may not use (9 atoms): 8 s on 4 vCPUs (Intel Xeon).", "The learned potential PET-OMat, screening and relaxations of candidate slabs, 5 runs (at most 96 atoms): from 74 s (1 face) to 6.4 min (14 faces) on 16 vCPUs (AMD EPYC), summing to 13 min.", "r²SCAN+U relaxation in a fixed cell, 4 runs (spin-polarised): from 18 s (9 atoms, 108 k-points, 5 steps) to 2.3 min (54 atoms, 6 k-points, cell with vacuum, 14 steps) on 16 vCPUs (AMD EPYC), summing to 3.9 min.", "r²SCAN+U single point, 20 runs (spin-polarised): from 17 s (18 atoms, 60 k-points) to 14 min (90 atoms, 44 k-points, cell with vacuum) on 16 vCPUs, summing to 69 min.", "r²SCAN+U single point, 4 runs (9 atoms, spin-polarised): from 22 s (108 k-points) to 25 s (84 k-points) on 4 vCPUs (Intel Xeon), summing to 96 s.", "r²SCAN+U single point with band energies (9 atoms, 48 k-points, bands at 1 k-point, spin-polarised): 9 s on 4 vCPUs (AMD EPYC).", "HSE06 single point with band energies (9 atoms, 48 k-points, bands at 2 k-points, spin-polarised): 36 s on 16 vCPUs (Intel Xeon).", "Together these used 23 vCPU-hours.", "These runs were for 7 cuts of its faces together."]}}